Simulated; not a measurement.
{"material": "Pd(111) on LaInO₃(100) (orthorhombic perovskite structure)", "family": "metal films on oxides and halides", "design": {"metal": "Pd(111)", "substrate": "LaInO3(100)"}, "interface": "Pd(111) on LaInO₃(100) (orthorhombic perovskite structure)", "metal_structure": "fcc", "model": "A clean film on a clean face, at 0 K. It is strained to a common cell with at least six of its atoms to a layer, and never to a smaller one or a multiple of that, even where the two lattices match, so it usually meets the face at many different sites. The work of adhesion is the work to part them, or twice the metal's surface energy if that is less. The contact angle follows from it by the Young–Dupré equation.", "method": "r²SCAN+rVV10 with PAW at 450 eV, in the DFT code. The learned potential PET-MAD searched for the face's reconstruction and the film's placing, and DFT relaxed the lowest that it found, with the ceramic's lower half held and the film's outer layers rigid. There is no dipole correction. Each material's crystal and surface energy, and an insulator's band edges, were calculated once beforehand, and aren't among this design's timed runs.", "check_against_measurements": {"summary": "The work of adhesion was compared with published wetting, mostly read at second hand (Harding 1970, Ogino 1973, Li 1992, Gladkikh 2015, and others). Nearly all is of liquid drops, whose works were divided by 0.78, the median ratio of the liquids' measured tensions to the calculated surface energies. On 46 pairs, changes were 0.73 J/m² off, against 0.84 for predicting none, but changes of substrate alone were no better than predicting none, and Fe, Co and Ni on silica came out about 1 J/m² too low. So the least change is supported only for a change of metal. A single contact angle, fitted to all pairs, does better, at 0.60. Pairs that reacted in the laboratory were left out, though some are allowed here, such as Ti on MgO. The angle was not scored, and the height and the barrier are unchecked. Three pairs that were found later, on Y₂O₃ and BaTiO₃, were missed by 0.4 to 0.6 J/m², and leave those figures nearly as they are. Only 16 of the listed crystals were compared, so the rest are unchecked, as are films of Sb, Bi and compounds.", "properties": {"work of adhesion": {"bar": "missed, with an error in a change of 0.73 J/m² where at most 0.45 was allowed, and 73% of signs right where 80% were needed", "least_change_taken_as_resolved": "0.8 J/m²"}}, "failed": {"a work of adhesion's change between two substrates": "an error in a change of 0.68 J/m², against a bar of 0.45 and 0.60 for predicting no change"}}, "work_of_adhesion_J_per_m2": 1.58, "work_to_part_J_per_m2": 1.58, "work_to_part_before_sides_relax_J_per_m2": 1.85, "work_to_part_by_PET_MAD_J_per_m2": 1.19, "given_back_as_sides_relax_J_per_m2": {"film": 0.03, "ceramic": 0.24}, "contact_angle_degrees": 99, "metal_surface_energy_J_per_m2": 1.89, "ceramic_surface_energy_mean_of_both_faces_J_per_m2": 1.37, "first_layer_above_highest_ceramic_atom_angstrom": 1.91, "first_layer_to_nearest_ceramic_atom": {"Pd–O": {"least_angstrom": 2.03, "mean_angstrom": 2.77, "film_atoms": 14, "film_atoms_near_the_least": 4, "near_means_within_angstrom": 0.35}, "Pd–La": {"least_angstrom": 2.9, "mean_angstrom": 3.54, "film_atoms": 14, "film_atoms_near_the_least": 2, "near_means_within_angstrom": 0.35}, "Pd–In": {"least_angstrom": 2.79, "mean_angstrom": 3.37, "film_atoms": 14, "film_atoms_near_the_least": 5, "near_means_within_angstrom": 0.35}}, "in_the_top_angstrom_of_a_cell_of_the_bare_face": "3 O, 1 La and 2 In", "area_angstrom2": 94.0, "film_principal_strains": [0.0636, -0.0375], "angle_as_laid_between_film_shortest_in_plane_bond_and_face_shortest_repeat_degrees": 0.0, "k_mesh": [5, 2, 1], "electron_barrier_with_HSE06_edges_eV": 2.08, "ceramic_HSE06_gap_on_its_mesh_eV": 4.39, "barrier_range_over_the_middle_atoms_eV": 0.23, "barrier_definition": "The bulk's HSE06 conduction edge, lined up on the electrostatic potential at the slab's middle atoms, less the slab's r²SCAN+rVV10 Fermi level. The range is the span of those atoms' line-ups. That span is between single sites of a thin, relaxed slab, and isn't the mean's error. In 173 test designs the innermost atoms alone moved the mean by at most about 0.25 eV.", "bulk_HSE06_and_r2SCAN_edges_seconds_on_16_CPUs": 162, "crystals": ["LaInO₃ is indexed in Pnma, with a = 5.934 Å, b = 8.219 Å, c = 5.718 Å, as DFT relaxed it. It started from the Crystallography Open Database's entry 2013696, which PET-MAD relaxed first."], "structure_relaxed_by_PET_MAD": {"cell_angstrom": [[0.0, 5.718, 0.0], [-16.438, 0.0, 0.0], [0.0, 0.0, 30.323]], "elements": ["O", "O", "O", "O", "La", "La", "O", "O", "In", "In", "In", "In", "O", "O", "La", "La", "O", "O", "O", "O", "O", "O", "O", "O", "La", "La", "O", "O", "In", "In", "In", "In", "O", "O", "La", "La", "O", "O", "O", "O", "O", "O", "O", "O", "La", "La", "O", "O", "In", "In", "In", "In", "O", "O", "La", "La", "O", "O", "O", "O", "O", "O", "O", "O", "La", "La", "O", "O", "In", "In", "In", "In", "O", "O", "La", "La", "O", "O", "O", "O", "Pd", "Pd", "Pd", "Pd", "Pd", "Pd", "Pd", "Pd", "Pd", "Pd", "Pd", "Pd", "Pd", "Pd", "Pd", "Pd", "Pd", "Pd", "Pd", "Pd", "Pd", "Pd", "Pd", "Pd", "Pd", "Pd", "Pd", "Pd", "Pd", "Pd", "Pd", "Pd", "Pd", "Pd", "Pd", "Pd", "Pd", "Pd", "Pd", "Pd", "Pd", "Pd", "Pd", "Pd", "Pd", "Pd", "Pd", "Pd", "Pd", "Pd", "Pd", "Pd", "Pd", "Pd", "Pd", "Pd"], "positions_angstrom": [[-4.254, 1.949, 5.5], [-12.473, 1.949, 5.5], [-8.079, 1.949, 5.5], [-16.298, 1.949, 5.5], [-2.056, 2.728, 6.146], [-10.276, 2.728, 6.146], [-6.166, 5.07, 6.036], [-14.385, 5.07, 6.036], [-16.324, 0.088, 6.436], [-8.105, 0.088, 6.436], [-4.227, 0.088, 6.436], [-12.446, 0.088, 6.436], [-2.057, 0.398, 6.503], [-10.276, 0.398, 6.503], [-6.167, 2.8, 6.546], [-14.386, 2.8, 6.546], [-3.632, 4.03, 7.494], [-11.851, 4.03, 7.494], [-0.48, 4.03, 7.493], [-8.699, 4.03, 7.493], [-4.57, 1.062, 8.282], [-12.79, 1.062, 8.282], [-7.757, 1.064, 8.28], [-15.976, 1.064, 8.28], [-2.056, 5.594, 8.975], [-10.276, 5.594, 8.975], [-6.165, 3.534, 9.017], [-14.384, 3.534, 9.017], [-16.404, 2.884, 9.302], [-8.184, 2.884, 9.302], [-4.146, 2.883, 9.303], [-12.365, 2.883, 9.303], [-2.055, 2.26, 9.425], [-10.274, 2.26, 9.425], [-6.165, 0.092, 9.75], [-14.384, 0.092, 9.75], [-3.622, 4.599, 10.513], [-11.841, 4.599, 10.513], [-0.487, 4.599, 10.513], [-8.706, 4.599, 10.513], [-4.607, 1.756, 11.128], [-12.804, 1.763, 11.13], [-7.734, 1.756, 11.135], [-15.942, 1.768, 11.121], [-2.056, 2.98, 11.988], [-10.274, 2.97, 12.0], [-6.166, 5.104, 12.151], [-14.383, 5.124, 12.148], [-0.014, 0.04, 12.298], [-8.234, 0.013, 12.318], [-4.099, 0.015, 12.296], [-12.31, 0.03, 12.318], [-2.061, 0.663, 12.48], [-10.268, 0.657, 12.554], [-6.161, 2.75, 12.695], [-14.376, 2.768, 12.685], [-3.677, 3.963, 13.444], [-11.86, 3.996, 13.479], [-0.478, 4.02, 13.468], [-8.663, 3.96, 13.471], [-4.533, 1.158, 14.113], [-12.817, 1.233, 14.074], [-7.734, 1.167, 14.106], [-15.98, 1.242, 14.066], [-2.068, 5.687, 14.88], [-10.256, 5.668, 14.96], [-6.135, 3.314, 15.08], [-14.411, 3.386, 15.076], [-0.053, 2.936, 15.358], [-8.254, 2.839, 15.384], [-4.043, 2.85, 15.377], [-12.294, 2.898, 15.373], [-2.038, 2.266, 15.337], [-10.279, 2.268, 15.378], [-6.129, 5.653, 15.446], [-14.409, 5.744, 15.441], [-3.827, 4.806, 16.188], [-12.173, 4.919, 16.128], [-0.243, 4.951, 16.154], [-8.362, 4.839, 16.147], [-3.239, 1.536, 18.026], [-3.247, 4.402, 18.111], [-5.571, 3.095, 18.061], [-7.903, 1.876, 18.017], [-5.585, 6.037, 18.223], [-7.942, 4.731, 18.126], [-10.254, 3.425, 18.132], [-12.592, 2.18, 18.029], [-10.235, 6.365, 18.181], [-12.535, 5.071, 18.107], [-14.879, 3.81, 18.161], [-0.804, 2.572, 18.067], [-14.928, 6.725, 18.148], [-0.791, 5.45, 18.063], [-1.588, 1.128, 20.285], [-1.624, 4.021, 20.308], [-3.958, 2.829, 20.33], [-6.323, 1.665, 20.383], [-3.952, 5.705, 20.389], [-6.317, 4.481, 20.348], [-8.651, 3.233, 20.359], [-11.01, 2.01, 20.38], [-8.632, 6.109, 20.373], [-10.973, 4.856, 20.377], [-13.325, 3.605, 20.355], [-15.705, 2.398, 20.385], [-13.323, 6.447, 20.339], [-15.69, 5.242, 20.376], [0.005, 0.96, 22.577], [0.005, 3.819, 22.577], [-2.343, 2.594, 22.577], [-4.691, 1.369, 22.577], [-2.343, 5.453, 22.577], [-4.691, 4.228, 22.577], [-7.04, 3.002, 22.577], [-9.388, 1.777, 22.577], [-7.04, 5.861, 22.577], [-9.388, 4.636, 22.577], [-11.736, 3.411, 22.577], [-14.085, 2.186, 22.577], [-11.736, 6.27, 22.577], [-14.085, 5.044, 22.577], [-3.126, 1.233, 24.823], [-3.126, 4.092, 24.823], [-5.474, 2.866, 24.823], [-7.822, 1.641, 24.823], [-5.474, 5.725, 24.823], [-7.822, 4.5, 24.823], [-10.171, 3.275, 24.823], [-12.519, 2.05, 24.823], [-10.171, 6.134, 24.823], [-12.519, 4.908, 24.823], [-14.867, 3.683, 24.823], [-0.778, 2.458, 24.823], [-14.867, 6.542, 24.823], [-0.778, 5.317, 24.823]]}, "structure_relaxed_by_DFT": {"cell_angstrom": [[0.0, 5.718, 0.0], [-16.438, 0.0, 0.0], [0.0, 0.0, 30.323]], "elements": ["O", "O", "O", "O", "La", "La", "O", "O", "In", "In", "In", "In", "O", "O", "La", "La", "O", "O", "O", "O", "O", "O", "O", "O", "La", "La", "O", "O", "In", "In", "In", "In", "O", "O", "La", "La", "O", "O", "O", "O", "O", "O", "O", "O", "La", "La", "O", "O", "In", "In", "In", "In", "O", "O", "La", "La", "O", "O", "O", "O", "O", "O", "O", "O", "La", "La", "O", "O", "In", "In", "In", "In", "O", "O", "La", "La", "O", "O", "O", "O", "Pd", "Pd", "Pd", "Pd", "Pd", "Pd", "Pd", "Pd", "Pd", "Pd", "Pd", "Pd", "Pd", "Pd", "Pd", "Pd", "Pd", "Pd", "Pd", "Pd", "Pd", "Pd", "Pd", "Pd", "Pd", "Pd", "Pd", "Pd", "Pd", "Pd", "Pd", "Pd", "Pd", "Pd", "Pd", "Pd", "Pd", "Pd", "Pd", "Pd", "Pd", "Pd", "Pd", "Pd", "Pd", "Pd", "Pd", "Pd", "Pd", "Pd", "Pd", "Pd", "Pd", "Pd", "Pd", "Pd"], "positions_angstrom": [[-4.254, 1.949, 5.5], [-12.473, 1.949, 5.5], [-8.079, 1.949, 5.5], [-16.298, 1.949, 5.5], [-2.056, 2.728, 6.146], [-10.276, 2.728, 6.146], [-6.166, 5.07, 6.036], [-14.385, 5.07, 6.036], [-16.324, 0.088, 6.436], [-8.105, 0.088, 6.436], [-4.227, 0.088, 6.436], [-12.446, 0.088, 6.436], [-2.057, 0.398, 6.503], [-10.276, 0.398, 6.503], [-6.167, 2.8, 6.546], [-14.386, 2.8, 6.546], [-3.632, 4.03, 7.494], [-11.851, 4.03, 7.494], [-0.48, 4.03, 7.493], [-8.699, 4.03, 7.493], [-4.57, 1.062, 8.282], [-12.79, 1.062, 8.282], [-7.757, 1.064, 8.28], [-15.976, 1.064, 8.28], [-2.056, 5.594, 8.975], [-10.276, 5.594, 8.975], [-6.165, 3.534, 9.017], [-14.384, 3.534, 9.017], [-16.404, 2.884, 9.302], [-8.184, 2.884, 9.302], [-4.146, 2.883, 9.303], [-12.365, 2.883, 9.303], [-2.055, 2.26, 9.425], [-10.274, 2.26, 9.425], [-6.165, 0.092, 9.75], [-14.384, 0.092, 9.75], [-3.622, 4.599, 10.513], [-11.841, 4.599, 10.513], [-0.487, 4.599, 10.513], [-8.706, 4.599, 10.513], [-4.596, 1.767, 11.139], [-12.798, 1.768, 11.139], [-7.749, 1.761, 11.141], [-15.956, 1.774, 11.134], [-2.058, 2.982, 11.961], [-10.275, 2.977, 11.967], [-6.166, 5.13, 12.185], [-14.386, 5.143, 12.185], [-0.026, 0.04, 12.293], [-8.247, 0.016, 12.309], [-4.089, 0.023, 12.293], [-12.303, 0.031, 12.311], [-2.061, 0.677, 12.508], [-10.272, 0.673, 12.567], [-6.174, 2.765, 12.657], [-14.38, 2.778, 12.652], [-3.647, 3.99, 13.463], [-11.852, 4.003, 13.477], [-0.494, 4.028, 13.476], [-8.679, 3.973, 13.471], [-4.543, 1.179, 14.103], [-12.815, 1.239, 14.072], [-7.748, 1.187, 14.092], [-15.995, 1.239, 14.072], [-2.066, 5.683, 14.89], [-10.267, 5.677, 14.945], [-6.143, 3.327, 15.055], [-14.42, 3.384, 15.054], [-0.065, 2.931, 15.338], [-8.256, 2.863, 15.369], [-4.048, 2.875, 15.346], [-12.303, 2.91, 15.36], [-2.049, 2.257, 15.424], [-10.284, 2.283, 15.474], [-6.147, 5.67, 15.367], [-14.412, 5.733, 15.366], [-3.878, 4.843, 16.168], [-12.185, 4.932, 16.09], [-0.22, 4.937, 16.152], [-8.373, 4.874, 16.11], [-3.262, 1.562, 18.036], [-3.239, 4.408, 18.07], [-5.584, 3.119, 18.035], [-7.911, 1.889, 18.009], [-5.592, 6.041, 18.19], [-7.944, 4.74, 18.093], [-10.264, 3.44, 18.063], [-12.605, 2.218, 18.041], [-10.245, 6.384, 18.151], [-12.56, 5.109, 18.077], [-14.9, 3.833, 18.098], [-0.827, 2.603, 18.061], [-14.945, 6.755, 18.131], [-0.82, 5.5, 18.047], [-1.593, 1.124, 20.259], [-1.631, 4.027, 20.267], [-3.97, 2.822, 20.305], [-6.329, 1.649, 20.332], [-3.95, 5.691, 20.34], [-6.318, 4.472, 20.3], [-8.662, 3.229, 20.312], [-11.012, 2.006, 20.335], [-8.634, 6.097, 20.333], [-10.974, 4.843, 20.316], [-13.339, 3.613, 20.312], [-15.712, 2.403, 20.337], [-13.325, 6.442, 20.307], [-15.689, 5.239, 20.326], [0.019, 0.924, 22.518], [0.019, 3.782, 22.518], [-2.33, 2.557, 22.518], [-4.678, 1.332, 22.518], [-2.33, 5.416, 22.518], [-4.678, 4.191, 22.518], [-7.026, 2.966, 22.518], [-9.375, 1.74, 22.518], [-7.026, 5.824, 22.518], [-9.375, 4.599, 22.518], [-11.723, 3.374, 22.518], [-14.071, 2.149, 22.518], [-11.723, 6.233, 22.518], [-14.071, 5.008, 22.518], [-3.112, 1.196, 24.765], [-3.112, 4.055, 24.765], [-5.461, 2.829, 24.765], [-7.809, 1.604, 24.765], [-5.461, 5.688, 24.765], [-7.809, 4.463, 24.765], [-10.157, 3.238, 24.765], [-12.506, 2.013, 24.765], [-10.157, 6.097, 24.765], [-12.506, 4.872, 24.765], [-14.854, 3.646, 24.765], [-0.764, 2.421, 24.765], [-14.854, 6.505, 24.765], [-0.764, 5.28, 24.765]]}, "run_times": ["search of a film's placings with PET-MAD (136 atoms): 153 s on 16 vCPUs (Intel Xeon).", "r²SCAN+rVV10 relaxation of a slab, 5 runs (56 to 136 atoms): 93 to 675 s each on 16 vCPUs (AMD EPYC, Intel Xeon).", "r²SCAN+rVV10 levels of a slab (136 atoms): 396 s on 16 vCPUs (Intel Xeon)."]}